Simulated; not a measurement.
{"series": "Wet etching by water, with 4 further water molecules: M(OH)₂ with two M′H₃ groups, one of which leaves", "what_changes": "the elements M and M′", "about": "These values are gathered from the members' own records, and the series may have further members that aren't given here. A pair of members is compared in the methods that have both. The methods disagree on it if two put it in opposite orders, each by more than any stated margin, and it's otherwise too close to tell if one is within that margin. Signs are counted likewise. A percentage is null where the mean size is within the margin. Agreement between methods doesn't show that they're right.", "quantities": [{"quantity": "the free-energy barrier at 25 °C, in kJ/mol, as the largest rise from the separate reactants, their complex or an intermediate", "methods_and_checks": ["Each cluster is a free molecule, whose name gives the bond that breaks after a dash, or as atoms 1 and 2 of its SMILES, and one step's rate isn't a film's etch rate. The functionals' values are def2-TZVPD single points by PySCF 2.15.1, in SMD water unless another continuum is named, on B3LYP-D4's structures, which a learned potential proposed, and with B3LYP-D4's vibrations. Any CCSD(T) is Psi4 1.11's DLPNO, with MP2's correction to the basis limit and ωB97M-V's solvation. The separate reactants are the cluster alone, and the etchant with its waters, each at 1 mol/L but for water, which is pure. Every method's barrier is along the path whose top is the lowest found by ωB97M-V, though it may start from a minimum beside that path, and every method's highest free energy is on that same path, which needn't be the lowest by the other methods. These calculations missed their check against measurements. ωB97M-V's barriers are 13 kJ/mol (17%) off on average for molecules in water, and order 49 of 53 clearly different pairs rightly, but its differences are about as far off as the measured ones are large. Against films' etch rates it's 27 kJ/mol (30%) off for Si, Ge and their compounds, and 44 (54%) too low for metals' oxides. It orders only 24 of 35 clear pairs of films rightly, and wrongly makes nitride faster than silica in dilute HF, and Ge slower than Si in H₂O₂."], "members": [{"member": "Si(SiH₃)(OH)₂–SiH₃", "note": "Direct.", "ωB97M-V": 88.2, "PBE0-D3(BJ)": 84.2, "r²SCAN-D4": 78.9, "LC-ωPBE-D3(BJ)": 102.1, "ωB97M-V in C-PCM": 95.1}, {"member": "Si(GeH₃)(OH)₂–GeH₃", "note": "Associative.", "ωB97M-V": 69.4, "PBE0-D3(BJ)": 67.1, "r²SCAN-D4": 57.3, "LC-ωPBE-D3(BJ)": 85.5, "ωB97M-V in C-PCM": 74.6}, {"member": "Ge(SiH₃)(OH)₂–SiH₃", "note": "Associative.", "ωB97M-V": 157.3, "PBE0-D3(BJ)": 144.8, "r²SCAN-D4": 140.2, "LC-ωPBE-D3(BJ)": 163.7, "ωB97M-V in C-PCM": 162.9}, {"member": "Ge(GeH₃)(OH)₂–GeH₃", "note": "Associative.", "ωB97M-V": 134.1, "PBE0-D3(BJ)": 127.1, "r²SCAN-D4": 117.6, "LC-ωPBE-D3(BJ)": 152.1, "ωB97M-V in C-PCM": 144.4}], "agreement": {"margin": 4.0, "all methods": {"on_each_member's_sign": {"agree": 4, "disagree": 0}, "on_each_pair's_order": {"agree": 6, "disagree": 0}}, "PBE0-D3(BJ) against ωB97M-V": {"on_each_member's_sign": {"agree": 4, "disagree": 0}, "on_each_pair's_order": {"agree": 6, "disagree": 0}, "mean_difference": -6.45, "mean_absolute_difference_as_percent_of_the_mean_size": 5.7, "mean_absolute_difference_in_changes_between_members_as_percent_of_their_mean_size": 10.9}, "r²SCAN-D4 against ωB97M-V": {"on_each_member's_sign": {"agree": 4, "disagree": 0}, "on_each_pair's_order": {"agree": 6, "disagree": 0}, "mean_difference": -13.8, "mean_absolute_difference_as_percent_of_the_mean_size": 12.2, "mean_absolute_difference_in_changes_between_members_as_percent_of_their_mean_size": 9.0}, "LC-ωPBE-D3(BJ) against ωB97M-V": {"on_each_member's_sign": {"agree": 4, "disagree": 0}, "on_each_pair's_order": {"agree": 6, "disagree": 0}, "mean_difference": 13.6, "mean_absolute_difference_as_percent_of_the_mean_size": 12.1, "mean_absolute_difference_in_changes_between_members_as_percent_of_their_mean_size": 12.0}, "ωB97M-V in C-PCM against ωB97M-V": {"on_each_member's_sign": {"agree": 4, "disagree": 0}, "on_each_pair's_order": {"agree": 6, "disagree": 0}, "mean_difference": 7.0, "mean_absolute_difference_as_percent_of_the_mean_size": 6.2, "mean_absolute_difference_in_changes_between_members_as_percent_of_their_mean_size": 5.4}}}, {"quantity": "the path's highest free energy above the separate reactants at 25 °C, in kJ/mol", "methods_and_checks": ["Each cluster is a free molecule, whose name gives the bond that breaks after a dash, or as atoms 1 and 2 of its SMILES, and one step's rate isn't a film's etch rate. The functionals' values are def2-TZVPD single points by PySCF 2.15.1, in SMD water unless another continuum is named, on B3LYP-D4's structures, which a learned potential proposed, and with B3LYP-D4's vibrations. Any CCSD(T) is Psi4 1.11's DLPNO, with MP2's correction to the basis limit and ωB97M-V's solvation. The separate reactants are the cluster alone, and the etchant with its waters, each at 1 mol/L but for water, which is pure. Every method's barrier is along the path whose top is the lowest found by ωB97M-V, though it may start from a minimum beside that path, and every method's highest free energy is on that same path, which needn't be the lowest by the other methods. These calculations missed their check against measurements. ωB97M-V's barriers are 13 kJ/mol (17%) off on average for molecules in water, and order 49 of 53 clearly different pairs rightly, but its differences are about as far off as the measured ones are large. Against films' etch rates it's 27 kJ/mol (30%) off for Si, Ge and their compounds, and 44 (54%) too low for metals' oxides. It orders only 24 of 35 clear pairs of films rightly, and wrongly makes nitride faster than silica in dilute HF, and Ge slower than Si in H₂O₂."], "members": [{"member": "Si(SiH₃)(OH)₂–SiH₃", "ωB97M-V": 88.2, "PBE0-D3(BJ)": 84.2, "r²SCAN-D4": 78.9, "LC-ωPBE-D3(BJ)": 102.1, "ωB97M-V in C-PCM": 95.1}, {"member": "Si(GeH₃)(OH)₂–GeH₃", "ωB97M-V": 69.4, "PBE0-D3(BJ)": 67.1, "r²SCAN-D4": 57.3, "LC-ωPBE-D3(BJ)": 85.5, "ωB97M-V in C-PCM": 74.6}, {"member": "Ge(SiH₃)(OH)₂–SiH₃", "ωB97M-V": 157.3, "PBE0-D3(BJ)": 144.8, "r²SCAN-D4": 140.2, "LC-ωPBE-D3(BJ)": 163.7, "ωB97M-V in C-PCM": 162.9}, {"member": "Ge(GeH₃)(OH)₂–GeH₃", "ωB97M-V": 134.1, "PBE0-D3(BJ)": 127.1, "r²SCAN-D4": 117.6, "LC-ωPBE-D3(BJ)": 152.1, "ωB97M-V in C-PCM": 144.4}], "agreement": {"margin": 4.0, "all methods": {"on_each_member's_sign": {"agree": 4, "disagree": 0}, "on_each_pair's_order": {"agree": 6, "disagree": 0}}, "PBE0-D3(BJ) against ωB97M-V": {"on_each_member's_sign": {"agree": 4, "disagree": 0}, "on_each_pair's_order": {"agree": 6, "disagree": 0}, "mean_difference": -6.45, "mean_absolute_difference_as_percent_of_the_mean_size": 5.7, "mean_absolute_difference_in_changes_between_members_as_percent_of_their_mean_size": 10.9}, "r²SCAN-D4 against ωB97M-V": {"on_each_member's_sign": {"agree": 4, "disagree": 0}, "on_each_pair's_order": {"agree": 6, "disagree": 0}, "mean_difference": -13.8, "mean_absolute_difference_as_percent_of_the_mean_size": 12.2, "mean_absolute_difference_in_changes_between_members_as_percent_of_their_mean_size": 9.0}, "LC-ωPBE-D3(BJ) against ωB97M-V": {"on_each_member's_sign": {"agree": 4, "disagree": 0}, "on_each_pair's_order": {"agree": 6, "disagree": 0}, "mean_difference": 13.6, "mean_absolute_difference_as_percent_of_the_mean_size": 12.1, "mean_absolute_difference_in_changes_between_members_as_percent_of_their_mean_size": 12.0}, "ωB97M-V in C-PCM against ωB97M-V": {"on_each_member's_sign": {"agree": 4, "disagree": 0}, "on_each_pair's_order": {"agree": 6, "disagree": 0}, "mean_difference": 7.0, "mean_absolute_difference_as_percent_of_the_mean_size": 6.2, "mean_absolute_difference_in_changes_between_members_as_percent_of_their_mean_size": 5.4}}}, {"quantity": "the free energy of the whole reaction with the neutral reagent, between separate molecules with no explicit water at 25 °C, in kJ/mol", "methods_and_checks": ["Each cluster is a free molecule, whose name gives the bond that breaks after a dash, or as atoms 1 and 2 of its SMILES, and one step's rate isn't a film's etch rate. The functionals' values are def2-TZVPD single points by PySCF 2.15.1, in SMD water unless another continuum is named, on B3LYP-D4's structures, which a learned potential proposed, and with B3LYP-D4's vibrations. Any CCSD(T) is Psi4 1.11's DLPNO, with MP2's correction to the basis limit and ωB97M-V's solvation. The separate reactants are the cluster alone, and the etchant with its waters, each at 1 mol/L but for water, which is pure.", "Against eight measured equilibria, ωB97M-V's net reactions are 28 kJ/mol (109%) too favourable for the four in which HF replaces a borate's OH, and 6 (47%) off on average for the rest."], "members": [{"member": "Si(SiH₃)(OH)₂–SiH₃", "ωB97M-V": -127.6, "PBE0-D3(BJ)": -106.6, "r²SCAN-D4": -122.2, "LC-ωPBE-D3(BJ)": -113.1, "CCSD(T)": -122.5, "ωB97M-V in C-PCM": -131.7}, {"member": "Si(GeH₃)(OH)₂–GeH₃", "ωB97M-V": -110.1, "PBE0-D3(BJ)": -94.5, "r²SCAN-D4": -108.8, "LC-ωPBE-D3(BJ)": -100.9, "CCSD(T)": -106.2, "ωB97M-V in C-PCM": -114.1}, {"member": "Ge(SiH₃)(OH)₂–SiH₃", "ωB97M-V": -41.9, "PBE0-D3(BJ)": -27.2, "r²SCAN-D4": -40.2, "LC-ωPBE-D3(BJ)": -33.3, "CCSD(T)": -37.3, "ωB97M-V in C-PCM": -43.0}, {"member": "Ge(GeH₃)(OH)₂–GeH₃", "ωB97M-V": -26.6, "PBE0-D3(BJ)": -15.2, "r²SCAN-D4": -27.3, "LC-ωPBE-D3(BJ)": -22.6, "CCSD(T)": -22.3, "ωB97M-V in C-PCM": -28.3}], "agreement": {"margin": 4.0, "all methods": {"on_each_member's_sign": {"agree": 4, "disagree": 0}, "on_each_pair's_order": {"agree": 6, "disagree": 0}}, "PBE0-D3(BJ) against ωB97M-V": {"on_each_member's_sign": {"agree": 4, "disagree": 0}, "on_each_pair's_order": {"agree": 6, "disagree": 0}, "mean_difference": 15.7, "mean_absolute_difference_as_percent_of_the_mean_size": 20.5, "mean_absolute_difference_in_changes_between_members_as_percent_of_their_mean_size": 8.0}, "r²SCAN-D4 against ωB97M-V": {"on_each_member's_sign": {"agree": 4, "disagree": 0}, "on_each_pair's_order": {"agree": 6, "disagree": 0}, "mean_difference": 1.92, "mean_absolute_difference_as_percent_of_the_mean_size": 3.0, "mean_absolute_difference_in_changes_between_members_as_percent_of_their_mean_size": 5.0}, "LC-ωPBE-D3(BJ) against ωB97M-V": {"on_each_member's_sign": {"agree": 4, "disagree": 0}, "on_each_pair's_order": {"agree": 6, "disagree": 0}, "mean_difference": 9.07, "mean_absolute_difference_as_percent_of_the_mean_size": 11.9, "mean_absolute_difference_in_changes_between_members_as_percent_of_their_mean_size": 8.6}, "CCSD(T) against ωB97M-V": {"on_each_member's_sign": {"agree": 4, "disagree": 0}, "on_each_pair's_order": {"agree": 6, "disagree": 0}, "mean_difference": 4.47, "mean_absolute_difference_as_percent_of_the_mean_size": 5.8, "mean_absolute_difference_in_changes_between_members_as_percent_of_their_mean_size": 1.1}, "ωB97M-V in C-PCM against ωB97M-V": {"on_each_member's_sign": {"agree": 4, "disagree": 0}, "on_each_pair's_order": {"agree": 6, "disagree": 0}, "mean_difference": -2.72, "mean_absolute_difference_as_percent_of_the_mean_size": 3.6, "mean_absolute_difference_in_changes_between_members_as_percent_of_their_mean_size": 3.0}}}]}